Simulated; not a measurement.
{"formula": "Sr3Ir2Zn4", "space_group": "C2/m", "property": "plasma frequency and Fermi velocity", "method": {"name": "r²SCAN", "program": "The DFT code and BoltzTraP2 26.3.1", "known_error": "In our tests on 28 metals, its plasma frequencies missed the measured ones by 13% in the median and were mostly too high, most of all in the magnets Fe and FeSn, at 1.7 and 2.6 times the measured."}, "notes": ["BoltzTraP2 interpolated the bands from 2008 irreducible k-points. The sums over the Fermi surface are at 300 K, without spin–orbit coupling. The plasma frequency is Drude's, unscreened. All electrons are taken to have one mean free path λ, which isn't calculated. Correlations that make electrons heavier are left out."], "structure": {"cell": {"a": 11.217, "b": 4.369, "c": 9.225, "beta": 111.5}, "sites": [["Sr", "2a", 0, 0, 0], ["Sr", "4i", 0.3812, 0, 0.311], ["Ir", "4i", 0.3353, 0, 0.7006], ["Zn", "4i", 0.1534, 0, 0.4267], ["Zn", "4i", 0.2766, 0, 0.9321]], "relaxed_in": "r²SCAN", "starting_structure": "a calculated one from the Alexandria database"}, "values": {"plasma_frequency_eV": 3.11, "rms_fermi_velocity_1e5_m_per_s": 4.45, "resistivity_times_mean_free_path_1e-16_ohm_m2": 24.0, "lowest_plasma_frequency_eV": 2.53, "highest_plasma_frequency_eV": 3.58, "resistivity_times_mean_free_path_along_best_axis_1e-16_ohm_m2": 18.7, "resistivity_times_mean_free_path_along_worst_axis_1e-16_ohm_m2": 34.3}, "ground_state": {"method": "r²SCAN", "program": "dft", "energy_above_hull_meV_per_atom": 68, "magnetic_order": "none"}, "notes_on_the_results": {"notes": ["The plasma frequency is 3.58 eV along b, 3.13 at 6° from c and 2.53 at 6° from the normal to the bc plane, with a root mean square of 3.11. On their own k-mesh, these sums have 0.44 states per eV and atom at the Fermi level.", "The resistivity times λ is 18.7 × 10⁻¹⁶ Ω m² along b, 23.5 at 2° from c and 34.3 at 2° from the normal to the bc plane, with a harmonic mean of 24.0."]}, "run_times": {"this_property": ["r²SCAN single point with band energies, 7 runs (9 atoms, 240 k-points): from 13 s (bands at 112 k-points) to 40 s (bands at 2,008 k-points) on 16 vCPUs, summing to 3.1 min.", "BoltzTraP2, band interpolation and Boltzmann transport, 4 runs (9 atoms, 5 bands): from 4 s (112 irreducible k-points) to 24 s (2,008 irreducible k-points) on 4 vCPUs (AMD EPYC), summing to 38 s.", "Together these used 53 vCPU-minutes."]}}